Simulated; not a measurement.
{"formula": "C24H22CuN4O8", "space_group": "P-1", "property": "Bader charges", "method": {"name": "r²SCAN+rVV10, with Bader's analysis of the density", "program": "our DFT code", "known_error": "In our tests on over 100 crystals, our DFT code's and VASP's mean charges of an element differed by 0.01 e in the median, and by about 0.3 e at most, in perchlorates, where our DFT code's match a calculation with all the electrons."}, "notes": ["Sites are numbered by element in the order of the structure's list, and are given only where an element's atoms differ by 0.05 e or more.", "A Bader charge is not an oxidation state: in a salt it's usually smaller, and in an alloy it also counts how the atoms share the space.", "Our own script averages the atoms' charges, and gives any maximum of the density on a bond between two like atoms of a non-metal or metalloid to those atoms.", "The remaining notes are on the crystal's structure and ground state.", "r²SCAN binds monovalent Cu in oxides too weakly against divalent Cu and the metal, by about 0.1 eV for each Cu atom in our test against measurement. So it makes Cu₂O unstable against CuO and Cu, though the real one is stable.", "Without a U, the gap in r²SCAN+rVV10 of a compound with moments on an open d shell can be several times too narrow.", "r²SCAN+rVV10 can choose the wrong magnetic order, or give one to a crystal that really has none."], "caution": "The crystal's structure or ground state is in some doubt; see the notes after the results.", "structure": {"cell": {"a": 7.198, "b": 8.552, "c": 9.65, "alpha": 96.21, "beta": 93.51, "gamma": 107.32}, "sites": [["N", "2i", 0.2642, 0.1012, 0.9519], ["N", "2i", 0.4583, 0.8852, 0.1338], ["H", "2i", 0.1249, 0.6736, 0.9495], ["H", "2i", 0.1306, 0.4305, 0.2927], ["H", "2i", 0.1614, 0.5897, 0.1044], ["H", "2i", 0.1734, 0.828, 0.3621], ["H", "2i", 0.2309, 0.5115, 0.9446], ["H", "2i", 0.2652, 0.0827, 0.5381], ["H", "2i", 0.2872, 0.9111, 0.7953], ["H", "2i", 0.3667, 0.3001, 0.7442], ["H", "2i", 0.3624, 0.586, 0.7204], ["H", "2i", 0.3683, 0.3296, 0.0915], ["H", "2i", 0.3567, 0.9212, 0.1881], ["Cu", "1a", 0, 0, 0], ["C", "2i", 0.1327, 0.1187, 0.2745], ["C", "2i", 0.1912, 0.2438, 0.4021], ["C", "2i", 0.1845, 0.403, 0.3913], ["C", "2i", 0.2243, 0.6232, 0.0076], ["C", "2i", 0.2579, 0.2063, 0.5296], ["C", "2i", 0.2478, 0.5262, 0.5054], ["C", "2i", 0.2477, 0.6975, 0.4932], ["C", "2i", 0.3165, 0.3287, 0.6447], ["C", "2i", 0.3136, 0.4883, 0.6326], ["C", "2i", 0.3531, 0.0257, 0.8629], ["C", "2i", 0.4035, 0.2449, 0.0143], ["C", "2i", 0.4216, 0.7452, 0.0384], ["O", "2i", 0.0543, 0.1613, 0.1686], ["O", "2i", 0.1643, 0.9819, 0.2721], ["O", "2i", 0.174, 0.7129, 0.3677], ["O", "2i", 0.3088, 0.812, 0.5877]], "relaxed_in": "r²SCAN+rVV10", "starting_structure": "a measured one from the Crystallography Open Database"}, "values": {"mean_charges_e": {"N": -1.34, "H": 0.18, "Cu": 1.16, "C": 0.43, "O": -1.25}, "charges_of_unlike_sites_e": {"H1": 0.06, "H2": 0.09, "H3": 0.05, "H4": 0.66, "H5": 0.04, "H6": 0.11, "H7": 0.2, "H8": 0.06, "H9": 0.07, "H10": 0.1, "H11": 0.53, "C1": 1.69, "C2": -0.01, "C3": -0.02, "C4": 0.0, "C5": -0.03, "C6": -0.01, "C7": 1.67, "C8": -0.01, "C9": -0.03, "C10": 1.08, "C11": 0.4, "C12": 0.39, "O1": -1.22, "O2": -1.29, "O3": -1.23, "O4": -1.25}, "mean_basin_volumes_Å3": {"N": 13.2, "H": 5.6, "Cu": 12.5, "C": 9.5, "O": 17.0}}, "ground_state": {"method": "r²SCAN+rVV10", "program": "our DFT code", "energy_above_hull_meV_per_atom": 179, "magnetic_order": "ferromagnetic", "kind_of_order_is_decided_in_this_method": false}, "notes_on_the_results": {"notes": ["The remaining notes are on the crystal's structure and ground state.", "The magnetic order is undecided, since the lowest states are too close to rank with confidence. The spins lie 7.2 Å or more apart and hardly couple, so they would be paramagnetic at all but the lowest temperatures."]}, "run_times": {"this_property": ["Our DFT code, r²SCAN+rVV10 single point with Bader charges (59 atoms, 72 k-points, spin-polarised): 2.1 min on 16 vCPUs (Intel Xeon)."]}}